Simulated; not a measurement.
{"formula": "Nb2WMo", "space_group": "F-43m", "property": "plasma frequency and Fermi velocity", "method": {"name": "r²SCAN", "program": "The DFT code and BoltzTraP2 26.3.1", "known_error": "In our tests on 28 metals, its plasma frequencies missed the measured ones by 13% in the median and were mostly too high, most of all in the magnets Fe and FeSn, at 1.7 and 2.6 times the measured."}, "notes": ["BoltzTraP2 interpolated the bands from 120 irreducible k-points. The sums over the Fermi surface are at 300 K, without spin–orbit coupling. The plasma frequency is Drude's, unscreened. All electrons are taken to have one mean free path λ, which isn't calculated. Correlations that make electrons heavier are left out."], "values": {"plasma_frequency_eV": 8.13, "rms_fermi_velocity_1e5_m_per_s": 8.65, "resistivity_times_mean_free_path_1e-16_ohm_m2": 6.73}, "structure": {"cell": {"a": 6.439}, "sites": [["Nb", "4a", 0, 0, 0], ["Nb", "4c", 0.25, 0.25, 0.25], ["W", "4b", 0.5, 0.5, 0.5], ["Mo", "4d", 0.75, 0.75, 0.75]], "relaxed_in": "r²SCAN", "starting_structure": "a calculated one from the Open Quantum Materials Database"}, "ground_state": {"method": "r²SCAN", "program": "dft", "energy_above_hull_meV_per_atom": 25, "magnetic_order": "none"}, "notes_on_the_results": {"notes": ["On their own k-mesh, these sums have 0.56 states per eV and atom at the Fermi level.", "The remaining notes are on the crystal's structure and ground state.", "Another structure of this formula, one built by analogy with a form of Ta₂WMo, in space group Fm-3m, lies 10 meV per atom below the crystal."]}, "run_times": {"this_property": ["r²SCAN single point with band energies, 3 runs (4 atoms, 9×9×9 k-mesh): from 7 s (bands at 47 k-points) to 9 s (bands at 120 k-points) on 4 vCPUs, summing to 24 s.", "BoltzTraP2, band interpolation and Boltzmann transport, 2 runs (4 atoms, 5 bands): 12 s (47 irreducible k-points) and 15 s (120 irreducible k-points) on 4 vCPUs (AMD EPYC).", "Together these used 3.4 vCPU-minutes."]}}